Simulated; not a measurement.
{"formula": "LiCrGe2O6", "space_group": "P2_1/c", "property": "relaxed structure and ground state", "method": {"name": "AM05", "program": "VASP 6.6.1", "in_general": "The crystal is relaxed with density functional theory in VASP, a plane-wave PAW code, using AM05, a GGA functional, with spin. DFT starts from a learned potential's guess (PET-MAD or PET-OMat) where that lies near the starting structure, and from the starting structure too where the guess goes far. A few collinear magnetic orders are tried wherever a moment survives, and the relaxation keeps the starting symmetry unless such an order lowers it. All this is at 0 K, for perfectly ordered crystals, without zero-point energy, spin–orbit coupling, a Hubbard U or long-range dispersion forces. VASP gives the energies, forces and stresses, and our own optimiser moves the atoms and the cell, with the stress corrected for the finite cutoff."}, "structure": {"cell": {"a": 9.59, "b": 8.705, "c": 5.34, "beta": 102.98}, "sites": [["Li", "4e", 0.244, 0.0115, 0.4619], ["Cr", "4e", 0.2485, 0.6605, 0.4599], ["Ge", "4e", 0.0532, 0.1575, 0.8276], ["Ge", "4e", 0.4546, 0.1548, 0.221], ["O", "4e", 0.1127, 0.1872, 0.1624], ["O", "4e", 0.1328, 0.5072, 0.2459], ["O", "4e", 0.1371, 0.6669, 0.7403], ["O", "4e", 0.3561, 0.6656, 0.1833], ["O", "4e", 0.3835, 0.2065, 0.4881], ["O", "4e", 0.3864, 0.5283, 0.6652]], "relaxed_in": "AM05", "starting_structure": "a measured one from the Crystallography Open Database", "before_relaxation": {"space_group": "P2_1/c", "cell": {"a": 9.52, "b": 8.719, "c": 5.341, "beta": 103.15}, "sites": [["Li", "4e", 0.2429, 0.0141, 0.4639], ["Cr", "4e", 0.2487, 0.6599, 0.4614], ["Ge", "4e", 0.0542, 0.1584, 0.8246], ["Ge", "4e", 0.4532, 0.1556, 0.2266], ["O", "4e", 0.1129, 0.1891, 0.1577], ["O", "4e", 0.1308, 0.5072, 0.2447], ["O", "4e", 0.1359, 0.6679, 0.7409], ["O", "4e", 0.3573, 0.6675, 0.1841], ["O", "4e", 0.3824, 0.2094, 0.4903], ["O", "4e", 0.3858, 0.5259, 0.6688]]}}, "values": {"volume_Å3_per_atom": 10.86, "density_g_per_cm3": 4.59, "band_gap_eV": 1.77, "least_direct_gap_eV": 1.77, "magnetic_order": "antiferromagnetic", "net_spin_moment_μB_per_formula_unit": 0.0, "largest_atomic_spin_moment_μB": 2.29}, "measured": ["Measured at 295 K: a = 9.520 Å, b = 8.719 Å, c = 5.341 Å and β = 103.15° (Redhammer et al., Acta Crystallographica C, 2008; COD 2016855). The relaxed volume is 0.6% larger. In the measured cell, the relaxed fractional coordinates put every atom within 0.04 Å of its measured place."], "notes_on_the_results": {"notes": ["Relaxed LiCrGe₂O₆: space group P2_1/c, 40 atoms in the primitive cell, 10.86 Å³ per atom, 4.59 g/cm³", "Neighbours: Li has 6 O at 2.05 to 2.36 Å [LiO₆ octahedron, uneven bonds, angles 73 to 116°]. Cr has 6 O at 1.90 to 2.06 Å [CrO₆ octahedron, angles 80 to 99°]. Ge1 and Ge2 have 4 O at 1.72 to 1.78 Å [GeO₄ tetrahedron, angles 100 to 119°]. O1 and O5 have 2 Ge at 1.76 to 1.78 Å (123 to 126° apart) and 1 Li at 2.15 to 2.36 Å. O2 has 1 Ge at 1.73 Å, 1 Cr at 1.94 Å and 1 Li at 2.05 Å. O3 and O4 have 1 Ge at 1.77 to 1.78 Å, 2 Cr at 1.98 to 2.06 Å and 1 Li at 2.08 to 2.09 Å. O6 has 1 Ge at 1.72 Å, 1 Cr at 1.90 Å (Ge–O–Cr 148°) and 1 Li at 2.34 Å. The shortest Li–Ge distance is 2.91 Å, Li–Cr 3.04 Å, Cr–Cr 3.09 Å, Ge–Ge 3.12 Å and Cr–Ge 3.21 Å.", "Elemental O couldn't be calculated in AM05, so there is no formation energy.", "Magnetism: antiferromagnetic, with no net moment. Spins are opposed in all of the Cr–Cr pairs at 3.09 Å. The spins form alternating (1 0 −1) layers, 2.5 Å apart. The moments within atomic spheres, whose radii are about 0.4 of each atom's shortest bond and so grow with it, are Cr ±2.29 μB.", "No state is clearly lower than this one, of those found from 13 collinear starts. On the structure relaxed from parallel spins, rougher runs with fewer k-points give the states these energies in meV per Cr, by the share of Cr–Cr pairs that are opposed: half at 3.11 Å, none at 5.49 Å and all at 5.60 Å, −3.0; half at 3.11 Å, all at 5.49 Å and all at 5.60 Å, −1.3; half at 3.11 Å, all at 5.49 Å and none at 5.60 Å, −0.6; none at 3.11 Å, none at 5.49 Å and all at 5.60 Å, −0.2; parallel, 0; this order (all at 3.11 Å, all at 5.49 Å and all at 5.60 Å), +0.9. With each relaxed and with the full k-points, this state lies 1.1 meV per Cr below parallel spins. The list leaves out further states, from +0.2 up.", "Band gap (AM05): 1.77 eV, direct, at a point near k = (0.4, 0.02, −0.35). The valence bands are as high at the zone-boundary point k = (0.5, 0, −0.5), to within 0.01 eV. Here k is in the reciprocal axes of the conventional cell."]}, "run_times": {"this_calculation": ["VASP, AM05 single point, 21 runs: from 1.7 min (40 atoms, 12 k-points, light settings) to 57 min (80 atoms, 3×3×3 k-mesh, spin-polarised) on 32 vCPUs, summing to 5.1 h.", "The learned potential PET-OMat, finite-difference Hessian to precondition DFT's relaxation, 4 runs: from 15 s (40 atoms) to 28 s (80 atoms) on 4 vCPUs, summing to 88 s.", "VASP, AM05 relaxation, 5 runs (spin-polarised): from 9.7 min (40 atoms, 16 k-points, 4 steps) to 88 min (80 atoms, 8 k-points, 5 steps) on 32 vCPUs, summing to 3.1 h.", "VASP, AM05 single point with band energies (40 atoms, 54 k-points, bands at 161 k-points, spin-polarised): 78 min on 32 vCPUs (AMD EPYC).", "Together these used 305 vCPU-hours."]}}